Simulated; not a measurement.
{"step": "SiHI* → SiH* + I*", "face": "HfSi(210)", "about": "Part of a network of reactions for the thermal atomic layer deposition of HfSi on itself. The slab was cut from the crystal at rev-vdW-DF2's lattice (a = 6.878, b = 3.778, c = 5.234 Å), and is 6.0 Å thick, with its lowest 42% of atoms held and Si outermost. In rev-vdW-DF2 it had the lowest surface energy of 39 endings of 9 low-index faces that aren't polar, each in its smallest cell, at chemical potentials midway between those of the film's equilibria with its two neighbouring solids. In rev-vdW-DF2's tests of this slab with Cl, CO and an adatom, a finer k-mesh than the energies' moved an energy of adsorption by up to 0.004 eV (0.2%), a wider cell (where the site was the same) by 0.009 eV (0.5%), and more held layers by 0.07 eV (4.1%), where the percentages are of those energies' mean size.", "method": "Plane-wave PAW DFT in our DFT code. rev-vdW-DF2 made the structures and vibrations, from starts that learned potentials proposed, and r²SCAN+rVV10, optB88-vdW and RPBE are single points on those structures. optB88-vdW is close kin to rev-vdW-DF2, so their agreement shows little, and RPBE has no dispersion, so it binds large fragments too weakly. A star marks what is adsorbed. Each fragment is alone in its cell on a clean face, where a film that grows is crowded and rough. Energies are electronic, with no zero-point energy unless they say so. The slab is Hf24Si24, with its lowest 20 atoms held, in a cell of 1.07 nm² by 22.5 Å, with a dipole correction. Its k-mesh is 2×2 shifted for structures and 3×3 for energies, which are extrapolated from a Gaussian smearing of 0.2 eV. Each energy had a search for lower electronic states. rev-vdW-DF2's also tested for a magnet, and the other methods have spin only where it found one. Wavenumbers are with the slab held still, so by the reduced mass the stretch of a bond to one of its atoms is too low, by up to about half where that atom is much the lighter. Reactants and products are each at their lowest found, and apart, from runs that aren't among those timed here. Atoms count as bonded within 1.22 times the sum of their covalent radii plus 0.1 Å, and hollows of different stacking aren't told apart.", "search": "The learned potential PET-MAD began 18 scans and 40 guesses with the bonds half made, and refined the lowest, which it also tried at 24 other places. Another learned potential climbed from 32 copies of the lowest tops. DFT tried 4 of the lowest paths, and a lower one may exist. Moves between sites and conformers are taken to be faster than the step. One calculator jumped between all these structures, which is the likely cause of any warning on its trajectory's energy.", "known_errors": ["Against 15 barriers of small molecules on Ru, Rh, Ir and NiAl, derived from measurements (three are those of functionals that match molecular beams, one of them RPBE), the mean absolute error was 0.41 eV (46% of the mean size) in rev-vdW-DF2, 0.50 (55%) in r²SCAN+rVV10, 0.35 (39%) in optB88-vdW and 0.16 (18%) in RPBE. On average rev-vdW-DF2 put the 7 from the gas 0.56 eV (77%) too low, the 5 splittings on the surface 0.29 eV (31%) too low and the 3 recombinations 0.28 eV (22%) too high. In rev-vdW-DF2, 29 differences between them of over 0.2 eV (0.87 on average) were 58% off, and 86% had the right sign. So rev-vdW-DF2 missed our pass mark (0.2 eV and 25%, with differences under 50% off and 85% right in sign). RPBE met it. Trends between faces are barely tested. No measured case had a halogen, a precursor or a large ligand, or was on Mo or a silicide.", "A random 162 steps were searched again on PET-MAD alone, about three times as hard and from another seed. In rev-vdW-DF2 its top was over 0.1 eV lower (about 14% of a typical barrier) in 24, and that much higher in 11. Only 10 of the lower ones were converged saddles that lead to the products, and those were at most 0.5 eV lower.", "As a test of the program alone, VASP made r²SCAN+rVV10 single points on the same structures for 1099 steps of smaller fragments without spin. Its barriers differed from our DFT code's by a mean 0.004 eV (0.6% of their mean size), and by at most 0.03."], "outcome": "The top is a saddle that was converged on DFT's forces, with a negative curvature along its mode. DFT relaxations from its two sides gave the structures before and after it. Those could stop at 0.05 eV/Å, so either may be a shelf and no true minimum.", "top_above_the_reactants_eV": {"rev-vdW-DF2": 0.13, "r²SCAN+rVV10": 0.16, "optB88-vdW": 0.08, "RPBE": 0.13, "range": "0.08 eV, 64% of their mean size (0.08 eV without RPBE)"}, "reaction_energy_eV": {"rev-vdW-DF2": 0.02, "r²SCAN+rVV10": 0.01, "optB88-vdW": -0.08, "RPBE": -0.1, "range": "0.12 eV, of values near zero (0.10 eV without RPBE)", "signs": "too near zero to tell"}, "rates": {"about": "By transition-state theory, at kT/h over the highest in free energy of the top and the two sides, with no tunnelling, diffusion or count of equivalent paths. Where two fragments meet, a constant is per site, and is to be multiplied by both coverages. The adsorbate's atoms vibrate harmonically on a rigid slab, with imaginary modes and those under 50 cm⁻¹ raised to that, which understates the entropy of what is loosely bound.", "°C": [200, 300, 400], "forward": {"rev-vdW-DF2_zero_point_change_to_the_top_eV": -0.01, "rev-vdW-DF2_prefactor_over_the_top_at_300_°C_per_s": "3.7e+12", "log10_rate_constant_per_s": {"rev-vdW-DF2": [11.3, 11.6, 11.7], "r²SCAN+rVV10": [11.0, 11.3, 11.5], "optB88-vdW": [11.9, 12.0, 12.1], "RPBE": [11.4, 11.6, 11.7], "range": [0.9, 0.7, 0.6], "range_without_RPBE": [0.9, 0.7, 0.6]}}, "backward": {"rev-vdW-DF2_zero_point_change_to_the_top_eV": -0.01, "rev-vdW-DF2_prefactor_over_the_top_at_300_°C_per_s": "3.6e+12", "log10_rate_constant_per_s": {"rev-vdW-DF2": [11.5, 11.7, 11.8], "r²SCAN+rVV10": [11.0, 11.2, 11.5], "optB88-vdW": [11.0, 11.2, 11.5], "RPBE": [10.2, 10.6, 10.9], "range": [1.3, 1.1, 0.9], "range_without_RPBE": [0.5, 0.5, 0.3]}}}, "in_rev-vdW-DF2": {"apart": {"SiHI*": "Si to 2 Hf and 1 Si; H to 1 Hf; I to 1 Hf", "I*": "I to 1 Hf", "SiH*": "Si to 2 Hf and 1 Si; H to 1 Hf"}, "along_the_path": {"before": {"eV_against_the_top_on_the_structures_mesh": -0.03, "parting_Si1–I3_Å": 2.85, "bonded": "Si to 2 Hf and 1 Si; H to 1 Hf; I to 1 Hf"}, "top": {"eV_against_the_top_on_the_structures_mesh": 0.0, "parting_Si1–I3_Å": 3.46, "bonded": "Si to 2 Hf and 1 Si; H to 1 Hf; I to 1 Hf"}, "after": {"eV_against_the_top_on_the_structures_mesh": -0.05, "parting_Si1–I3_Å": 4.53, "bonded": "Si to 2 Hf and 1 Si; H to 1 Hf; I to 1 Hf"}}, "at_the_top": {"bonds_to_the_slab_Å": {"Si1–Hf(s)": [2.64, 2.74], "Si1–Si(s)": [2.73], "H2–Hf(s)": [2.1], "I3–Hf(s)": [2.81]}, "own_bonds_Å": {"Si1–H2": 1.57}, "bader_charge_e": -0.83, "bader_charges_e": {"Si1": 0.32, "H2": -0.66, "I3": -0.5}, "work_function_eV": {"clean": 4.4, "with_it": 4.85}, "d_band_centre_of_the_bonded_atoms_when_clean_eV": 1.4, "largest_move_of_a_slab_atom_Å": 0.24, "wavenumbers_cm-1": "31i 33 40 121 216 239 506 941 1708", "structure_Å": "Si1 0.00 0.00 1.41; H2 1.54 -0.25 1.24; I3 0.57 -3.21 2.58; Si(s) -0.93 -1.41 -0.74; Hf(s) 1.54 -0.24 -0.85; Hf(s) -1.54 1.16 -0.39; Hf(s) 0.86 -3.49 -0.20"}}, "run_times": ["a search for a fragment's poses with the learned potential PET-MAD (51 atoms): 89 s on 16 vCPUs (AMD EPYC).", "a search for a step's saddles with the learned potential PET-MAD (51 atoms): 273 s on 16 vCPUs (AMD EPYC).", "rev-vdW-DF2 search for a saddle and its ends in our DFT code, with the learned potential PET-MAD choosing the steps, 2 runs (51 atoms): 189 to 768 s each on 16 vCPUs (AMD EPYC).", "rev-vdW-DF2 relaxation of a slab in our DFT code (48 atoms): 69 s on 16 vCPUs (Intel Xeon).", "rev-vdW-DF2 single point on a slab in our DFT code, with a search for lower electronic states, 3 runs (48 to 51 atoms): 25 to 248 s each on 16 vCPUs (Intel Xeon).", "r²SCAN+rVV10 single point on a slab in our DFT code, with a search for lower electronic states, 2 runs (48 to 51 atoms): 90 to 195 s each on 16 vCPUs (AMD EPYC, Intel Xeon).", "optB88-vdW single point on a slab in our DFT code, with a search for lower electronic states, 2 runs (48 to 51 atoms): 50 to 102 s each on 16 vCPUs (AMD EPYC, Intel Xeon).", "RPBE single point on a slab in our DFT code, with a search for lower electronic states, 2 runs (48 to 51 atoms): 24 to 63 s each on 16 vCPUs (AMD EPYC, Intel Xeon).", "searches for saddles and their ends with a learned potential, and not DFT (51 atoms): 19 s on one shared H100.", "rev-vdW-DF2 force constants of an adsorbate by finite differences in our DFT code (51 atoms): 376 s on 16 vCPUs (Intel Xeon)."]}